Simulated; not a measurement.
{"formula": "AgZn3Ga3", "space_group": "P6_3/m", "property": "orbital make-up of the electronic states", "method": {"name": "r²SCAN, with Löwdin's projections of the states", "program": "our DFT code", "known_error": "In our tests on 61 crystals, our DFT code and VASP agreed within 0.05 eV on a centre and 1 point on a share nine times in ten, but another choice of orbitals often changes a share by 10 to 60% of itself, and typically moves a centre by 0.1 eV, or by 0.3 for an early metal's d and 0.7 for a metal's p."}, "notes": ["Our DFT code projects the states on free atoms' orbitals, made orthogonal by Löwdin's method, and our own script averages over energy, so counts and shares are approximate.", "A shell's centre is the mean energy of the middle 80% of its filled states, over all its element's atoms, and its marks are the means around their 10% and 90% points. Its count includes its share of the bonds, so a formally empty shell has one too.", "In our tests against measurement (in arXiv:1505.05245 and arXiv:2007.11150), r²SCAN put the d states of Zn and Cd 1.6 to 3.2 eV too high.", "Energies are from the Fermi level, and states are counted down to −12 eV, or −17 for Zn 3d, Ga 4s and Ga 4p. A shell may have gaps between its marks, so its centre is a mean and needn't be a level. Weight in a distant band can pull a mark far out, and the centre too.", "Densities of states are of both spins, and are converged to about 5%, except beside narrow peaks and in dips. Those at the Fermi level are averaged over about 0.1 eV, so beside a steep edge they take in its tail.", "The rest of the states lies in shells that aren't named, such as most elements' outer s, or in no orbital, as between the atoms. Most metals' empty p shells aren't projected on, so their neighbours' counts and shares take in part of that weight."], "structure": {"cell": {"a": 7.72, "c": 4.458}, "sites": [["Ag", "2c", "1/3", "2/3", 0.25], ["Zn", "6h", 0.5188, 0.0946, 0.25], ["Ga", "6h", 0.1074, 0.8538, 0.25]], "relaxed_in": "r²SCAN", "starting_structure": "a calculated one from the Alexandria database"}, "values": {"filled_shells": {"Ag 4d": {"electrons_per_atom": 9.8, "centre_eV": -5.84, "lower_mark_eV": -7.1, "upper_mark_eV": -4.7}, "Zn 3d": {"electrons_per_atom": 10.0, "centre_eV": -7.97, "lower_mark_eV": -8.4, "upper_mark_eV": -7.4}, "Ga 4s": {"electrons_per_atom": 1.3, "centre_eV": -5.7, "lower_mark_eV": -10.1, "upper_mark_eV": -1.0}, "Ga 4p": {"electrons_per_atom": 2.3, "centre_eV": -4.25, "lower_mark_eV": -8.9, "upper_mark_eV": -0.7}}, "states_at_the_fermi_level_per_eV_per_atom": 0.32, "mean_states_per_eV_per_atom_in_ranges_from_the_fermi_level": {"−1.5 to 0 eV": 0.3, "−0.3 to 0 eV": 0.35, "0 to 0.3 eV": 0.31, "0 to 1.5 eV": 0.32}, "shares_at_the_fermi_level_percent": {"Ga 4p": 41, "Ga 4s": 19, "Ag 4d": 3, "Zn 3d": 1, "the rest": 36}, "states_at_the_fermi_level_per_eV_per_atom_of_its_element": {"Ag 4d": 0.059, "Zn 3d": 0.007, "Ga 4s": 0.14, "Ga 4p": 0.31}}, "ground_state": {"method": "r²SCAN", "program": "our DFT code", "energy_above_hull_meV_per_atom": 120, "magnetic_order": "none"}, "notes_on_the_results": {"notes": ["Within 1.5 eV of the Fermi level the density of states, per eV and atom and averaged over about 0.1 eV, is highest (0.38) at +1.45 eV. Within 1.5 eV of the Fermi level it is lowest (0.26) at the lower end of that range."]}, "run_times": {"this_property": ["Our DFT code, r²SCAN single point with density of states (14 atoms, 288 k-points, 1,500-point k-mesh for the density of states): 26 s on 16 vCPUs (AMD EPYC)."]}}